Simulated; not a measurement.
{"formula": "Na2GeOS2", "space_group": "Cmc2_1", "property": "spin–orbit splittings at the band edges", "method": {"name": "r²SCAN with spin–orbit coupling", "program": "dft", "known_error": "In our tests on 11 semiconductors with no atom heavier than tellurium, r²SCAN's split-off energies were typically 5% under the measured ones (in Carrier and Wei, arXiv:cond-mat/0403409), while its gaps are usually too narrow, and its spin splittings have had only one test against measurement (Sakano et al., arXiv:1205.3005)."}, "notes": ["The bands, and so the gap, were made self-consistent with spin–orbit coupling, with no atom moved.", "Coordinates of k are in the reciprocal axes of the conventional cell.", "The remaining notes are on the crystal's structure and ground state.", "The gap in r²SCAN is typically 20 to 30% too narrow, by our tests."], "structure": {"cell": {"a": 13.389, "b": 6.821, "c": 5.472}, "sites": [["Na", "8b", 0.1478, 0.1954, 0], ["Ge", "4a", 0, 0.366, 0.4284], ["O", "4a", 0, 0.4026, 0.0933], ["S", "8b", 0.1404, 0.2233, 0.5029]], "relaxed_in": "r²SCAN", "starting_structure": "a calculated one, made by putting other elements into a structure from the Materials Project or the Crystallography Open Database and relaxing it with the learned potential PET-OMat"}, "values": {"r²SCAN_gap_without_the_coupling_eV": 3.03, "r²SCAN_gap_with_the_coupling_eV": 3.03, "valence_top_at": "zone-boundary point k = (1, 0, 0)", "conduction_bottom_at": "Γ", "valence_spin_splitting_meV": 0, "valence_spin_splitting_coefficient_α_eV_Å": "under 0.05", "conduction_spin_splitting_meV": 0, "conduction_spin_splitting_coefficient_α_eV_Å": "under 0.05"}, "ground_state": {"method": "r²SCAN", "program": "dft", "energy_above_hull_meV_per_atom": 0, "magnetic_order": "none"}, "notes_on_the_results": {"notes": ["Without the coupling, neither edge is a threefold level that lies clear of the other bands, so no split-off energy is given.", "Spins at the valence edge: the band's two branches lie within 1 meV of each other. Near the zone-boundary point k = (1, 0, 0) they have no splitting that is linear in k, or one with a coefficient under 0.05 eV Å. The fit gives about 0.027, which is too small to be resolved here.", "Spins at the conduction edge: the band's two branches lie within 1 meV of each other. Near Γ they have no splitting that is linear in k, or one with a coefficient under 0.05 eV Å. The fit gives about 0.016, which is too small to be resolved here."]}, "run_times": {"this_property": ["r²SCAN+SOC single point with band energies (12 atoms, 48 k-points, with a search for the band edges over many further k-points): 37 s on 16 vCPUs (Intel Xeon)."]}}